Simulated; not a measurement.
{"formula": "TiCl3", "space_group": "C2/c", "property": "band gap and magnetic moments under pressure", "method": {"name": "r²SCAN+U+rVV10 (U = 1.4 eV on Ti), from cells of slightly less and more volume with the shape and atoms relaxed, at 0 K", "program": "dft", "known_error": "In our tests of r²SCAN on nine mostly stiff crystals without moments, the gap's dE/d ln V was on average 1.0 eV from the measured one and its dE/dP 7 meV per GPa, though a soft crystal's error per GPa can be many times that, and those tests say nothing of a magnet's slopes."}, "notes": ["Its molecules, chains or layers are only weakly bound to one another, so the modulus, and any slope per GPa, is rough.", "The remaining notes are on the crystal's structure and ground state.", "In our tests on five chlorides and bromides, the gap in r²SCAN with a U was up to 1.5 eV too narrow.", "r²SCAN+U+rVV10 can choose the wrong magnetic order, or give one to a crystal that really has none.", "A U can give moments to a compound with one d electron that really has none, as it does the metal SrVO₃, and VO₂, whose ions really pair."], "caution": "The crystal's structure or ground state is in some doubt; see the notes after the results.", "values": {"gap_slope_with_pressure_meV_per_GPa": -94.1, "gap_slope_with_log_volume_eV": 1.6, "least_direct_gap_slope_with_log_volume_eV": 1.7, "log_moment_slope_with_log_volume": 0.06, "hydrostatic_bulk_modulus_GPa": 17.0}, "structure": {"cell": {"a": 6.11, "b": 10.896, "c": 11.623, "beta": 90.52}, "sites": [["Ti", "4e", 0, 0.0054, 0.25], ["Ti", "4e", 0, 0.3287, 0.25], ["Cl", "8f", 0.1484, 0.1672, 0.1302], ["Cl", "8f", 0.1815, 0.156, 0.6311], ["Cl", "8f", 0.1811, 0.5099, 0.6313]], "relaxed_in": "r²SCAN+U+rVV10 (U = 1.4 eV on Ti)", "starting_structure": "a measured one from the Crystallography Open Database"}, "ground_state": {"method": "r²SCAN+U+rVV10", "program": "dft", "energy_above_hull_meV_per_atom": 0, "band_gap_eV": 1.65, "magnetic_order": "antiferromagnetic"}, "notes_on_the_results": {"notes": ["With 2% less and more volume (steps of 0.02 in ln V), and the shape and atoms relaxed, in the same magnetic order, the pressure changes by +0.37 and −0.31 GPa, which is a bulk modulus of 17.0 GPa. Each 1% of volume changes a by 0.22%, b by 0.20% and c by 0.58%, and the angles too.", "The r²SCAN+U+rVV10 gap changes by −32 meV when squeezed and by +31 meV when stretched, so dE/d ln V is 1.60 eV and dE/dP is −94.1 meV per GPa.", "The least direct gap changes by −34 meV when squeezed and by +34 meV when stretched, so its dE/d ln V is 1.70 eV and its dE/dP is −100.1 meV per GPa.", "The integral of the spin density's size, which is 0.28 μB per atom, changes by −0.13% when squeezed and by +0.11% when stretched, so d ln m/d ln V is 0.06.", "The remaining notes are on the crystal's structure and ground state.", "In its magnetic order, a distortion shifts atoms by up to 0.01 Å, which is averaged out in the structure that is given."]}, "run_times": {"this_property": ["r²SCAN+U+rVV10 relaxation in a fixed cell, 11 runs (64 atoms, 36 k-points, spin-polarised): from 8.5 min (3 steps) to 27 min (6 steps) on 16 vCPUs (AMD EPYC), summing to 3.0 h.", "r²SCAN+U+rVV10 single point with band energies, 3 runs (64 atoms, 36 k-points, bands at 21 k-points, spin-polarised): 2.9 to 4.4 min each on 16 vCPUs (AMD EPYC), summing to 11 min.", "Together these used 51 vCPU-hours."]}}